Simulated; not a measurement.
{"formula": "Ba3Sc2HfO9", "space_group": "P-3m1", "property": "band gap", "method": {"name": "HSE06, without phonons or spin–orbit coupling", "program": "dft", "known_error": "In our tests HSE06 and r²SCAN disagreed on which magnets are half-metals, as on Co₂MnSi and Co₂FeSi, and we have no test of one spin's gap against measurement."}, "notes": ["HSE06 exaggerates a metal's splitting of the spins, and can make a half-metal of one that really has no such gap, or no moments.", "The calculation keeps the crystal's symmetry, so it could miss a gap that needs orbitals or charges to order, or atoms to pair.", "The remaining notes are on the crystal's structure and ground state.", "Without a U, r²SCAN can turn an insulating oxide or halide with moments into a metal.", "r²SCAN can give a metal moments that are too large, or that the real one lacks, and can choose the wrong order."], "structure": {"cell": {"a": 5.908, "c": 7.255}, "sites": [["Ba", "1a", 0, 0, 0], ["Ba", "2d", "1/3", "2/3", 0.33], ["Sc", "2d", "1/3", "2/3", 0.8291], ["Hf", "1b", 0, 0, 0.5], ["O", "3e", 0.5, 0, 0], ["O", "6i", 0.1654, 0.8346, 0.6656]], "relaxed_in": "r²SCAN", "starting_structure": "a calculated one from the Alexandria database"}, "values": {"band_gap_eV": 0.0, "gap_of_one_spin_eV": 5.97, "sizes_of_the_largest_moments_within_atomic_spheres_μB": {"O": 0.44}}, "ground_state": {"method": "r²SCAN", "program": "dft", "energy_above_hull_meV_per_atom": 65, "band_gap_eV": 0.0, "band_gap_with_spin_orbit_eV": 0.0, "magnetic_order": "ferromagnetic"}, "notes_on_the_results": {"notes": ["It is a half-metal in HSE06: the majority spin has a gap of 5.97 eV, with the Fermi level about 0.6 eV above the gap's lower edge.", "In r²SCAN it is a half-metal too.", "The remaining notes are on the crystal's structure and ground state.", "The ground state's Fermi level lies about 0.4 eV below a gap of about 4.3 eV, with 2 holes between them for every 15 atoms."]}, "run_times": {"this_property": ["HSE06 single point with band energies (15 atoms, 100 k-points, bands at 7 k-points, spin-polarised): 13 min on 16 vCPUs (AMD EPYC)."]}}